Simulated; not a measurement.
{"formula": "SrMnGe", "space_group": "P4/nmm", "property": "surface energy and band edges", "of": {"face": "(0 0 1)", "termination": "Sr, with Ge at 0.96 Å beneath it as cut"}, "method": {"name": "r²SCAN on a slab, with HSE06 for the band edges that are marked so", "program": "dft", "known_error": "Magnets with a gap are untested, and on ten faces of other crystals ionisation energies were on average 0.8 eV too low in r²SCAN and 0.4 eV off in HSE06, and up to 1.7 and 1.1 too low."}, "notes": ["The slab was started in the crystal's magnetic order, and no other was tried at the face.", "The moments are sizes, for each element's outermost atoms, however deep those lie. Each is within a sphere whose radius is about 0.4 of its atom's shortest bond, so a change in that bond at the face changes the value by that alone.", "The cut breaks 10.3 Sr–Ge (3.51 Å) bonds per nm², besides 20.7 Sr–Sr (4.02 Å) contacts, for the two new faces together.", "The slab's atoms weren't shaken in DFT, so any distortion that orders the orbitals at the face may have been missed. In our tests with a U on six faces whose ions have a choice of orbitals, shaking lowered two surface energies, by 12 and 23%.", "The slab is bare and stoichiometric. A learned potential (PET-OMat) chose its cut and starting positions, from which r²SCAN relaxed it, with its middle held. A reconstruction may have been missed.", "The remaining notes are on the crystal's structure and ground state.", "r²SCAN can choose the wrong magnetic order, or give one to a crystal that really has none."], "caution": "Some of these results are doubtful; see the notes after them.", "structure": {"origin_choice": 2, "cell": {"a": 4.398, "c": 7.476}, "sites": [["Sr", "2c", 0.25, 0.25, 0.3294], ["Mn", "2a", 0.75, 0.25, 0], ["Ge", "2c", 0.25, 0.25, 0.7983]], "relaxed_in": "r²SCAN", "starting_structure": "a calculated one from the Materials Project", "slab": {"atoms": 24, "thickness_A": 29.9, "surface_cell": {"a": 4.4, "b": 4.4, "gamma": 90.0}}}, "values": {"surface_energy_J_per_m2": 0.37, "ionisation_energy_eV": 2.04, "electron_affinity_eV": 1.92, "ionisation_energy_hse06_eV": 2.02, "electron_affinity_hse06_eV": 1.73, "gap_at_face_eV": 0.11, "tensile_surface_stress_averaged_over_directions_N_per_m": 1.1, "outer_atoms_move_out_from_slab_middle_A": {"Sr": 0.02}, "moment_within_spheres_of_topmost_atoms_μB": {"Mn": 4.01}, "their_moment_within_spheres_in_the_crystal_μB": {"Mn": 4.03}}, "ground_state": {"method": "r²SCAN", "program": "dft", "energy_above_hull_meV_per_atom": 0, "magnetic_order": "antiferromagnetic"}, "notes_on_the_results": {"notes": ["Those differ slightly, which adds to the error of any difference between the runs, and can by itself fail a check.", "HSE06 was run on a mesh that is coarse for a slab with no gap, so its band edges are less sure.", "The remaining notes are on the crystal's structure and ground state.", "Calculated moments can open a gap as narrow as this crystal's in one that is really a metal, as r²SCAN's do in TaSe₂, though a real gap may also be wider."]}, "run_times": {"this_property": ["The learned potential PET-OMat, first guess at the structure, which DFT may not use (12 atoms): 10 s on 4 vCPUs (AMD EPYC).", "The learned potential PET-OMat, screening and relaxations of candidate slabs (at most 96 atoms, 12 faces): 2.8 min on 16 vCPUs (AMD EPYC).", "r²SCAN relaxation in a fixed cell, 3 runs (spin-polarised, cell with vacuum): from 14 s (12 atoms, 36 k-points, 3 steps) to 46 s (24 atoms, 81 k-points, 2 steps) on 16 vCPUs (AMD EPYC), summing to 80 s.", "r²SCAN single point, 3 runs (spin-polarised): from 24 s (12 atoms, 169 k-points, cell with vacuum) to 89 s (24 atoms, 169 k-points, cell with vacuum) on 16 vCPUs (AMD EPYC), summing to 2.4 min.", "r²SCAN single point with band energies (24 atoms, 169 k-points, bands at 39 k-points, spin-polarised, cell with vacuum): 2.8 min on 16 vCPUs (AMD EPYC).", "r²SCAN single point with band energies, 2 runs (12 atoms, bands at 1 k-point, spin-polarised): 15 s (36 k-points) and 19 s (98 k-points) on 4 vCPUs (AMD EPYC).", "HSE06 single point with band energies, 6 runs (12 atoms, 36 k-points, spin-polarised): from 40 s (bands at 5 k-points) to 58 s (bands at 6 k-points) on 16 vCPUs, summing to 4.5 min.", "HSE06 single point, 2 runs (12 atoms, spin-polarised): 77 s (36 k-points) and 12 min (25 k-points, cell with vacuum) on 16 vCPUs (AMD EPYC).", "r²SCAN single point (12 atoms, 25 k-points, spin-polarised, cell with vacuum): 36 s on 4 vCPUs (AMD EPYC).", "Together these used 7.3 vCPU-hours."]}}